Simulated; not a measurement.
{"series": "Exchange of hydroxide, oxide or water for C₇H₆O₃, to give M(VI) with 1 × salicylate, at a net charge of −2", "what_changes": "the element M", "about": "These values are gathered from the members' own records, and the series may have further members that aren't given here. A pair of members is compared in the methods that have both. The methods disagree on it if two put it in opposite orders, each by more than any stated margin, and it's otherwise too close to tell if one is within that margin. Signs are counted likewise. A percentage is null where the mean size is within the margin. Agreement between methods doesn't show that they're right.", "quantities": [{"quantity": "log₁₀ K of exchange, with 12 outer waters", "methods_and_checks": ["Single points in def2-TZVPD and SMD water, with any CCSD(T) in a local approximation (DLPNO) and near its basis limit, on B3LYP-D4's structures and vibrations of the lowest forms that a learned potential proposed, at 25 °C. Any CCSD(T) has ωB97M-V's outer waters. All methods share their arrangements, which scatter by about 6 kJ/mol a solute, so small differences between members may be chance. We found too few measured constants of this sort to check it. As a rough guide, this is the check of our binding constants. Against 553 binding constants that were measured, or follow from measured constants, ωB97M-V's values with 12 outer waters were 2.5 powers of ten off on average (50% of their mean size), with a mean error of +1.8.", "The local approximation can err more for a metal's oxo ions than for other species. On seven such reactions it was within 0.04 eV of canonical CCSD(T) for four, and off by 1.0, 2.2 and 2.3 powers of ten for the rest, the last being for HMnO₄'s pKa with no outer waters, which it puts at −2.0 against the canonical −4.3 (about 50% off)."], "members": [{"member": "Mo", "note": "[MoO₄]²⁻ + C₇H₆O₃ ⇌ [MoO₃(C₇H₄O₃)(H₂O)]²⁻.", "ωB97M-V": 3.0, "PBE0-D3(BJ)": -0.5, "r²SCAN-D4": 2.0}, {"member": "W", "note": "[WO₄]²⁻ + C₇H₆O₃ ⇌ [WO₂(C₇H₄O₃)(OH)₂]²⁻.", "ωB97M-V": 6.3, "PBE0-D3(BJ)": 2.0, "r²SCAN-D4": 5.0, "CCSD(T)": 5.8}]}, {"quantity": "log₁₀ K of exchange, with no outer waters", "methods_and_checks": ["Single points in def2-TZVPD and SMD water, with any CCSD(T) in a local approximation (DLPNO) and near its basis limit, on B3LYP-D4's structures and vibrations of the lowest forms that a learned potential proposed, at 25 °C. Each species' form was chosen by ωB97M-V, allowing for outer waters, and so needn't be its lowest without them, or in another method. We found too few measured constants of this sort to check it. As a rough guide, this is the check of our binding constants. Against 553 binding constants that were measured, or follow from measured constants, ωB97M-V's values with no outer waters were 9.3 powers of ten off on average (185% of their mean size), with a mean error of +9.3.", "The local approximation can err more for a metal's oxo ions than for other species. On seven such reactions it was within 0.04 eV of canonical CCSD(T) for four, and off by 1.0, 2.2 and 2.3 powers of ten for the rest, the last being for HMnO₄'s pKa with no outer waters, which it puts at −2.0 against the canonical −4.3 (about 50% off)."]}, {"quantity": "the product's shortest bond from the centre to that ligand, in Å", "methods_and_checks": ["B3LYP-D4 in C-PCM water, with no outer waters. Each species' form was chosen by ωB97M-V, allowing for outer waters, and so needn't be its lowest without them, or in another method."], "members": [{"member": "Mo", "note": "In [MoO₃(C₇H₄O₃)(H₂O)]²⁻.", "B3LYP-D4": 2.077}, {"member": "W", "note": "In [WO₂(C₇H₄O₃)(OH)₂]²⁻.", "B3LYP-D4": 2.095}]}]}